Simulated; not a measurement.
{"property": "adsorption energy", "adsorbate": "H2", "adsorbate_name": "hydrogen", "adsorbate_formula": "H2", "surface": "Mo(110), with half a layer of O in threefold hollows (2×1)", "series": ["Adsorption of light diatomic gases on Mo(110), with half a layer of O in threefold hollows (2×1), changing the molecule", "Adsorption of H2 on metals with adsorbed O, changing the metal, with its usual cover of O", "Adsorption of H2 on the metals, nitrides and oxides that meet in selective deposition, changing the surface"], "definition": "The energy of the slab with one adsorbate, less those of the relaxed clean slab and the free adsorbate, so that a negative one means binding. It has no zero-point, thermal or spin–orbit term.", "method": "Plane-wave PAW DFT, with a dipole correction and Gaussian smearing of 0.2 eV, extrapolated to none. r²SCAN+rVV10 relaxed the slabs at a cutoff of 570 eV with a Γ-centred 3×3 mesh. rev-vdW-DF2, vdW-DF2 and RPBE each relaxed the lowest structure and its references again, with no search of its own (so a looser form may be lower in it) and with the slab scaled to its own lattice, at 510 eV (570 for vdW-DF2). The free adsorbate is in a box, at Γ with 0.01 eV of smearing. The DFT code's cutoffs are the middle of a smooth edge, and its single points have its search for lower electronic states. The slab's runs have no spin.", "slab": "The slab was cut from the bulk crystal, with 4 atomic layers. The lowest 2 are held at the bulk's places. Its cell has 64 Mo and 8 O, and one adsorbate on one side, which is 0.89 per nm².", "search": "The learned potential PET-MAD with D3 and another learned potential proposed poses from 208 starts and 24 further moves. DFT took a few steps in 10 trials, and went on to relax 4. The search was for the whole molecule, and didn't look for its reactions, whose products may lie much lower. Starts were put in contact, so a barrier may lie between the gas and a structure here.", "known_errors": "This sort of face wasn't checked against measurements. On others r²SCAN+rVV10 mostly bound small adsorbates too strongly, with mean errors of 23% for atoms, radicals and CO on bare metals, 31% for other molecules there and 41% on bare conducting compounds. Against the RPA on its own structures, on Cu, Ru, Mo and TiN, r²SCAN+rVV10 bound molecules more strongly by 0.42 eV on average (44%, in 38 cases), and atoms and radicals by 0.45 eV (12%, in 17). rev-vdW-DF2 did so by 21% and 13%. In 70 random cases, two searches that were at least as thorough as this one differed by over 0.05 eV in five (by up to 1.2 eV, or about 50%), and in a sixth only one of them found a minimum with the molecule whole. So a lower structure is missed in a few per cent or more. In 25 cases, 1.3 to 2 times the area moved the energy by 0.02 eV on average (1%), and 0.19 at most. On ten metallic faces two more held layers moved CO's and O's energies by 0.06 eV on average (2%), and by 0.13 at most.", "notes": ["The pattern of O is borrowed from W(110)."], "adsorption_energy_eV": {"r²SCAN+rVV10": -0.11, "rev-vdW-DF2": -0.04, "vdW-DF2": -0.07, "RPBE": 0.19}, "agreement": "The functionals disagree on the sign, which is negative only in r²SCAN+rVV10, rev-vdW-DF2 and vdW-DF2. They span 0.30 eV, or 273% of r²SCAN+rVV10's value.", "in_r²SCAN+rVV10": {"geometry": {"about": "A bond here is a distance within 0.4 Å of the sum of two covalent radii, or 0.3 Å with H.", "binding": "2 of its H are each bonded to 1 Mo of the surface.", "bonds_to_the_surface": {"adsorbate H to surface Mo (which had 1 O among its neighbours)": {"ang": [1.91, 1.92], "bond_index_ICOBI": [0.21, 0.2]}}, "height_of_its_lowest_H_over_the_outermost_O_ang": 0.66, "its_most_changed_bonds_free_and_adsorbed_ang": {"H–H": [[0.741, 0.853]]}, "largest_move_in_the_slab_but_for_H_ang": {"Mo": 0.13}, "shortest_distance_to_its_periodic_images_ang": 10.07}, "parts_of_the_energy_eV": {"straining_the_slab": 0.15, "straining_the_adsorbate": 0.18, "joining_the_two_in_those_shapes": -0.44}, "rVV10's_term_within_the_whole_eV": -0.08, "bader_charges_e": {"net_on_the_adsorbate's_atoms": -0.12, "at_its_closest_bonds_before_and_after": {"adsorbate H": [0.0, -0.07], "surface Mo (which had 1 O among its neighbours)": [0.37, 0.46]}}, "dipole_of_the_free_adsorbate_debye": 0.0, "work_function_clean_and_covered_eV": [5.17, 5.09], "d_band_centre_of_the_clean_site_from_the_fermi_level_eV": {"Mo": -0.37}, "vibrations": {"about": "Harmonic and unscaled. The slab is fixed. Modes against the surface are rough, and those under 100 cm⁻¹ aren't listed.", "free_per_cm": [4434], "adsorbed_per_cm": [2712, 1466, 754, 581, 417, 277], "change_of_zero_point_energy_on_adsorption_eV": 0.11}, "other_relaxed_structures": [{"binding": "No atom of it is within bonding distance of the surface, and it has no ordinary hydrogen bond.", "energy_from_the_same_zero_eV": -0.07}], "structure": {"about": "In Å, from the slab's nearest atom, with z along the outward normal.", "cell_ang": [[10.891, 0.0, 0.0], [-3.63, 10.268, 0.0], [0.0, 0.0, 25.0]], "adsorbate": ["H -0.71 -0.07 1.77", "H -0.24 -0.78 1.74"], "nearest_atoms_of_the_slab": ["Mo 0.00 0.00 0.00", "O 1.54 0.93 1.09", "Mo -2.59 -0.05 -0.06", "Mo 0.96 -2.50 -0.08", "O 2.40 -1.68 1.09", "O -3.06 -1.68 1.08", "Mo -1.66 -2.63 -0.06", "Mo -0.86 2.64 -0.11", "O -4.00 0.90 1.08", "Mo 2.89 -0.05 -0.05", "O 0.56 3.46 1.07"]}}, "as_the_other_functionals_relaxed_it": {"rev-vdW-DF2": {"lattice_longer_by_percent": 0.1, "bond_from_its_H_to_Mo_ang": 1.96}, "vdW-DF2": {"lattice_longer_by_percent": 2.7, "binding": "No atom of it is within bonding distance of the surface, and it has no ordinary hydrogen bond.", "distance_from_its_H_to_Mo_ang": 3.53}, "RPBE": {"lattice_longer_by_percent": 1.0, "bond_from_its_H_to_Mo_ang": 1.98}}, "orbital_levels_from_the_vacuum_eV": {"about": "An empty level within 1.2 eV of the vacuum is left out.", "r²SCAN+rVV10": {"free_adsorbate": {"highest_filled": -10.78}}}, "runs_below": "They are those on the slab with its adsorbate, and any that ran out of memory. The references' had like inputs, and are left out with their warnings. The first steps were stopped after six on purpose, which the DFT code can call a failure.", "run_times": ["relaxations with a learned potential, and not DFT (74 atoms): 17 s on one shared H100.", "search for poses with the learned potential PET-MAD-S 1.6.0 and D3 (74 atoms): 546 s on 16 vCPUs (AMD EPYC).", "r²SCAN+rVV10 first steps from several poses in the DFT code, 3 runs (74 atoms): 685 to 4,814 s each on 8 vCPUs (AMD EPYC, Intel Xeon).", "r²SCAN+rVV10 relaxation, 4 runs (74 atoms): 272 to 462 s each on 8 vCPUs (AMD EPYC, Intel Xeon).", "r²SCAN+rVV10 forces at displaced structures, for vibrations, in the DFT code (74 atoms): 1,135 s on 8 vCPUs (AMD EPYC).", "run in the DFT code that needed more memory, 2 runs: 453 to 535 s each on 8 vCPUs (AMD EPYC).", "r²SCAN+rVV10 single point (74 atoms): 273 s on 16 vCPUs (AMD EPYC).", "r²SCAN+rVV10 single point, 2 runs (74 atoms): 289 to 480 s each on 8 vCPUs (AMD EPYC, Intel Xeon).", "rev-vdW-DF2 relaxation (74 atoms): 245 s on 8 vCPUs (AMD EPYC).", "rev-vdW-DF2 single point (74 atoms): 86 s on 8 vCPUs (AMD EPYC).", "vdW-DF2 relaxation (74 atoms): 2,837 s on 8 vCPUs (Intel Xeon).", "vdW-DF2 single point (74 atoms): 108 s on 8 vCPUs (AMD EPYC).", "RPBE relaxation (74 atoms): 317 s on 8 vCPUs (Intel Xeon).", "RPBE single point (74 atoms): 77 s on 8 vCPUs (AMD EPYC)."]}